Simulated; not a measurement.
{"material": "IrAl", "structure_type": "CsCl type", "space_group": "Pm-3m (221)", "method": "Plane-wave PAW DFT, on a perfect, fully ordered crystal. r²SCAN, PBEsol and RPBE each relaxed it at 0 K within its space group, and searched its primitive cell for a lower electronic or magnetic state. Each keeps its own lattice. The main method is r²SCAN, whose lattice and moments any further method takes, with no such search. Spin–orbit coupling is left out unless it's named. The linearised Boltzmann equation was solved with harmonic phonons and their couplings from density-functional perturbation theory. It leaves out thermal expansion, anharmonicity, defects, and scattering by other electrons or by spins. A mean resistivity is that of the mean conductivity. A mean free path is the Fermi surface's ρλ over the resistivity, unless it's weighted by the current.", "lab_check": "This method missed its lab check. At room temperature the main method differed from the measured phonon-limited resistivities of 10 compounds by a factor of 1.6 on average (7 too low). Studies of one compound can differ by 70%. It differed from 16 less certain values, most of which include defects' resistance, by a factor of 1.9 on average (15 too low).", "conventional_cell_by_method": {"r²SCAN": {"a_A": 2.9936}, "PBEsol": {"a_A": 2.9892}, "RPBE": {"a_A": 3.0313}}, "primitive_cell_in_r²SCAN": {"vectors_A": [[2.9936, 0.0, 0.0], [0.0, 2.9936, 0.0], [0.0, 0.0, 2.9936]], "fractional_sites": [["Ir", 0.0, 0.0, 0.0], ["Al", 0.5, 0.5, 0.5]]}, "by_method": {"r²SCAN": {"resistivity_uohm_cm": {"295 K": 3.15, "373 K": 4.15, "673 K": 7.7}, "at_295_K": {"mean_free_path_nm": 76.3, "current_weighted_mean_free_path_nm": 128.0}, "on_the_0_K_Fermi_surface": {"electron_phonon_coupling": 0.0957, "transport_coupling": 0.0638, "log_mean_phonon_meV": 16.1, "squared_plasma_energy_eV2": 19.0}}, "PBEsol": {"resistivity_uohm_cm": {"295 K": 3.23, "373 K": 4.24, "673 K": 7.82}, "at_295_K": {"mean_free_path_nm": 70.7, "current_weighted_mean_free_path_nm": 117.0}, "on_the_0_K_Fermi_surface": {"electron_phonon_coupling": 0.0975, "transport_coupling": 0.0659, "log_mean_phonon_meV": 15.5, "squared_plasma_energy_eV2": 19.4}}, "RPBE": {"resistivity_uohm_cm": {"295 K": 3.63, "373 K": 4.76, "673 K": 8.66}, "at_295_K": {"mean_free_path_nm": 62.9, "current_weighted_mean_free_path_nm": 104.0}, "on_the_0_K_Fermi_surface": {"electron_phonon_coupling": 0.104, "transport_coupling": 0.0714, "log_mean_phonon_meV": 14.7, "squared_plasma_energy_eV2": 18.9}}, "r²SCAN with spin–orbit coupling": {"resistivity_uohm_cm": {"295 K": 4.37, "373 K": 5.72, "673 K": 10.4}, "at_295_K": {"mean_free_path_nm": 58.2, "current_weighted_mean_free_path_nm": 97.7}, "on_the_0_K_Fermi_surface": {"electron_phonon_coupling": 0.0975, "transport_coupling": 0.0712, "log_mean_phonon_meV": 16.2, "squared_plasma_energy_eV2": 15.8}}}, "mean_resistivity_at_295_K": {"range_across_methods_as_percent_of_their_mean": 34.0, "over_copper's_in_the_same_functional": {"r²SCAN": 1.9, "PBEsol": 1.99, "RPBE": 1.95, "r²SCAN with spin–orbit coupling": 2.63}}, "convergence_in_r²SCAN_at_295_K": {"meshes": {"electrons": [20, 20, 20], "phonons": [5, 5, 5], "scattering": [20, 20, 20]}, "compared_with": {"electrons": [28, 28, 28], "phonons": [7, 7, 7], "scattering": [28, 28, 28]}, "largest_change_of_the_resistivity_along_an_axis_percent": 0.3}, "run_times": ["r²SCAN relaxation of the crystal, with a search for lower electronic states, in the DFT code (2 atoms): 21 s on 16 vCPUs (AMD EPYC).", "PBEsol relaxation of the crystal, with a search for lower electronic states, in the DFT code (2 atoms): 9 s on 32 vCPUs (AMD EPYC).", "RPBE relaxation of the crystal, with a search for lower electronic states, in the DFT code (2 atoms): 10 s on 32 vCPUs (AMD EPYC).", "r²SCAN phonons and phonon-limited resistivity, in the DFT code, 3 runs (2 atoms): 141 to 397 s each on 32 vCPUs (AMD EPYC).", "PBEsol phonons and phonon-limited resistivity, in the DFT code, 2 runs (2 atoms): 55 to 85 s each on 32 vCPUs (AMD EPYC).", "RPBE phonons and phonon-limited resistivity, in the DFT code, 2 runs (2 atoms): 70 to 81 s each on 32 vCPUs (AMD EPYC).", "r²SCAN with spin–orbit coupling phonons and phonon-limited resistivity, in the DFT code, 2 runs (2 atoms): 356 to 548 s each on 32 vCPUs (AMD EPYC)."]}